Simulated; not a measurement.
{"material": "amorphous SiO₂/largely crystalline HfO₂ with an oxide layer of 50% Ba and 50% Nd", "family": "dipole layers between amorphous silica and largely crystalline hafnia", "design": {"dopant": "Ba", "codopant": "Nd", "share": 50}, "added_cations_1e14_per_cm2": {"Ba": 3.63, "Nd": 3.63}, "method": "Learned potentials made this structure. NEP89 quenched the two films, and PET-MAD relaxed them, and then, with every mass set to 25 u, melted the middle of the stack at 5000 K, held it at 3200 K for 4.5 ps, cooled it to 1400 K in 9 ps and then to 100 K, and relaxed it. r²SCAN in our DFT code at 500 eV (PAW, Γ point, dipole correction) then relaxed it for up to 12 steps, towards 0.12 eV/Å. Atoms tagged 0 stayed where the potentials put them, and those tagged 2 moved as one body. The undoped stacks' and crystalline oxides' values were calculated beforehand in our DFT code, with the same PAW files. A threshold shift is the vacuum step of a blank, which is the same stack with a layer of HfO₂, less this stack's. The learned potential is poor for open 4f shells, so it melted La in place of Nd, and only the DFT relaxation tells the two apart. There Nd is trivalent, with its 4f electrons held in the core, so their levels are left out of the gap.", "check_against_measurements": "This method missed its check: for six elements, differences between mean shifts were 0.32 V off, where 0.25 was allowed and predicting no change gives 0.44. That supports a large change's direction, and not its size. The other quantities are unchecked. No measured shift was compared for Ba. No measured shift was compared for Nd.", "limits": "There is no silicon channel, gate metal or fixed charge, and the layer was put at the interface by hand. The potentials have no explicit long-range electrostatics. PET-MAD's energies favour large dipoles more than r²SCAN's do, so it probably exaggerates differences between layers. The slab's free faces can set its gap. The melt's height is fixed by an assumed volume for each oxide, which the added thickness mostly repeats.", "note": "This is one small glass. Its step scatters from glass to glass by 0.6 to 1.2 V, depending on the layer, so only the mean of many is a prediction. A state's shares are as our DFT code divides it among the atoms, and another division would give other shares.", "caution": "Some of these results are doubtful; see the notes after them.", "zero_of_the_shifts": "The blank only adds HfO₂ to HfO₂, which should shift nothing, yet its vacuum step lies 0.26 ± 0.05 V from that of the stack with no layer, for an unknown cause. So the zero of these shifts is unsure by about that much, and those from the blank were mostly more negative than the measured ones.", "threshold_shift_of_all_cells_V": {"mean": -1.04, "standard_error": 0.076, "cells": 128, "mean_from_the_stack_with_no_layer": -0.775}, "r2SCAN": {"vacuum_step_hafnia_less_silica_eV": -1.209, "slab_gap_eV": 3.747, "highest_filled_state_shares": {"Si": 0.03, "O": 0.96, "Hf": 0.0, "Nd": 0.01, "Ba": 0.01}, "lowest_empty_state_shares": {"Si": 0.02, "O": 0.56, "Hf": 0.07, "Nd": 0.2, "Ba": 0.15}, "threshold_shift_V": -0.632, "largest_force_left_eV_per_angstrom": 0.55, "dopants": {"Ba": {"effective_coordination_number": 5.5, "oxygen_bond_angstrom": 2.731, "share_of_its_oxygens_on_Si": 0.82, "share_of_its_oxygens_on_Hf": 0.27}, "Nd": {"effective_coordination_number": 4.76, "oxygen_bond_angstrom": 2.329, "share_of_its_oxygens_on_Si": 0.44, "share_of_its_oxygens_on_Hf": 0.56}}, "Si_O_Si_bridges": 42, "oxygens_on_one_Si": 12, "O_O_bonds": 0}, "structure_from_the_learned_potentials": {"cell_angstrom": [10.5, 10.5, 30.0], "elements": "Si O O O O Si Si O O O Si O Si O O Si Si O Si Si O O O O O O O Si O O Si O O O O O O O Si O Si Si O O Si O Si O O O O Si O O O O Si O O O Si O O Si O O Si O O Si Si Si O O O O Hf O O Hf Hf O O O O O Hf O O O O O Hf O O O Hf O O O O O O Hf O O Hf Hf Hf O O O O O Hf O O Hf Hf Hf O O Hf O O Hf O O O O Hf Hf O O Hf O Hf O Hf Hf O Hf Hf O O O Nd O O O Ba Nd Ba O Nd Nd O Ba Ba O O O", "tags": "111110100100100011010101010011010011110010011010100100100001111001011011112111211211121112121122212211112122121221111112222221212122112222122222111111111111111111", "positions_angstrom": [[9.22, 3.185, 12.602], [8.45, 8.459, 10.219], [6.339, 6.364, 13.605], [0.3, 8.568, 11.527], [6.778, 8.775, 12.266], [1.683, 9.349, 6.03], [9.064, 7.076, 9.615], [3.358, 4.165, 8.626], [4.925, 0.256, 5.788], [9.419, 6.261, 10.982], [9.61, 0.079, 6.215], [5.833, 0.377, 8.255], [4.913, 2.308, 10.953], [0.012, 7.313, 8.907], [5.95, 8.423, 5.458], [5.747, 9.278, 8.525], [7.706, 1.887, 10.024], [2.395, 4.35, 13.265], [7.364, 8.308, 6.303], [7.928, 9.473, 11.373], [2.105, 6.207, 7.874], [0.145, 3.846, 12.222], [8.967, 1.576, 6.037], [9.412, 1.85, 13.549], [4.511, 8.769, 7.579], [6.207, 6.479, 10.363], [7.072, 8.589, 7.886], [4.584, 9.181, 5.985], [8.522, 2.759, 11.155], [2.61, 9.761, 12.077], [1.116, 0.447, 8.335], [5.17, 1.219, 12.096], [8.209, 4.13, 6.727], [3.106, 8.949, 5.307], [9.348, 7.162, 13.329], [0.838, 6.795, 15.131], [7.646, 0.339, 10.518], [5.286, 8.857, 9.99], [8.014, 2.541, 6.959], [8.266, 6.064, 8.627], [10.304, 7.127, 12.051], [0.682, 6.831, 7.502], [0.907, 7.991, 6.424], [0.456, 0.69, 11.79], [4.89, 7.355, 10.534], [1.533, 2.036, 8.32], [10.092, 0.421, 13.141], [8.243, 2.182, 8.531], [1.784, 4.892, 10.447], [2.145, 10.183, 7.342], [6.48, 2.259, 6.551], [1.284, 9.849, 11.25], [10.131, 0.107, 7.772], [10.202, 5.732, 6.846], [8.186, 4.09, 13.401], [7.892, 6.78, 6.133], [8.597, 5.654, 7.077], [3.987, 2.076, 7.36], [8.492, 9.428, 5.895], [1.17, 6.384, 12.412], [1.467, 4.824, 12.059], [3.637, 6.646, 9.804], [6.243, 2.58, 10.019], [5.31, 1.259, 6.992], [0.48, 10.253, 5.336], [3.612, 1.945, 9.98], [3.064, 2.584, 8.558], [1.358, 10.164, 9.695], [4.513, 7.494, 12.125], [2.675, 5.5, 9.193], [5.761, 7.809, 13.179], [9.771, 7.175, 14.895], [3.845, 2.75, 20.842], [0.232, 3.528, 17.061], [1.931, 9.332, 22.879], [5.527, 2.315, 15.47], [7.309, 9.446, 19.369], [3.539, 4.051, 17.02], [8.93, 9.332, 22.878], [3.988, 2.068, 16.585], [2.124, 6.669, 20.508], [3.682, 9.006, 24.692], [3.966, 7.601, 19.93], [8.847, 0.391, 19.073], [0.199, 0.556, 21.084], [1.927, 1.36, 22.678], [9.191, 7.772, 17.398], [1.978, 5.635, 18.784], [3.643, 5.326, 21.029], [5.43, 4.08, 22.878], [9.228, 8.314, 19.654], [8.931, 4.084, 22.881], [5.459, 6.346, 20.488], [8.843, 9.988, 12.653], [3.68, 1.313, 24.632], [0.179, 6.565, 24.642], [3.682, 10.445, 23.161], [0.196, 5.716, 20.925], [7.181, 6.564, 24.637], [1.932, 4.084, 22.876], [6.928, 7.734, 20.335], [6.93, 2.59, 20.268], [3.58, 0.175, 20.911], [5.359, 1.436, 20.426], [0.183, 3.754, 24.691], [7.25, 5.331, 21.071], [5.43, 7.86, 24.268], [0.18, 10.447, 23.162], [3.692, 4.056, 19.118], [7.179, 3.754, 24.693], [9.703, 3.218, 20.012], [0.18, 9.008, 24.691], [8.928, 1.36, 22.681], [1.792, 3.198, 19.443], [0.223, 4.388, 18.846], [4.474, 2.166, 18.553], [2.256, 2.336, 15.445], [8.64, 1.729, 20.611], [8.772, 6.496, 20.53], [8.93, 7.86, 24.268], [8.932, 6.611, 22.684], [3.682, 6.564, 24.64], [5.43, 2.608, 24.267], [5.428, 1.359, 22.681], [0.18, 1.314, 24.634], [2.113, 1.62, 20.621], [7.179, 9.005, 24.692], [1.526, 8.49, 20.086], [5.428, 6.607, 22.684], [9.35, 8.594, 15.519], [8.931, 2.609, 24.267], [1.93, 7.861, 24.271], [0.232, 9.182, 17.578], [5.334, 5.196, 18.913], [0.181, 5.199, 23.168], [5.432, 9.33, 22.875], [3.681, 5.198, 23.166], [7.181, 1.313, 24.638], [0.142, 9.758, 19.502], [7.181, 5.196, 23.166], [1.929, 6.611, 22.687], [1.931, 2.609, 24.263], [7.182, 10.447, 23.164], [3.68, 3.755, 24.691], [0.578, 10.491, 14.319], [8.941, 6.204, 15.932], [6.629, 4.839, 11.745], [9.274, 5.939, 18.614], [7.153, 0.131, 21.098], [1.652, 0.568, 18.892], [6.77, 4.867, 15.749], [3.482, 9.485, 18.69], [6.555, 0.43, 14.148], [5.216, 8.723, 14.367], [1.738, 4.613, 15.66], [0.797, 0.911, 16.537], [4.645, 3.736, 11.65], [2.638, 8.511, 14.214], [2.762, 1.8, 12.982], [3.177, 0.15, 16.578], [7.441, 8.53, 17.59], [5.589, 10.357, 19.016]]}, "structure_after_r2SCAN": {"cell_angstrom": [10.5, 10.5, 30.0], "elements": "Si O O O O Si Si O O O Si O Si O O Si Si O Si Si O O O O O O O Si O O Si O O O O O O O Si O Si Si O O Si O Si O O O O Si O O O O Si O O O Si O O Si O O Si O O Si Si Si O O O O Hf O O Hf Hf O O O O O Hf O O O O O Hf O O O Hf O O O O O O Hf O O Hf Hf Hf O O O O O Hf O O Hf Hf Hf O O Hf O O Hf O O O O Hf Hf O O Hf O Hf O Hf Hf O Hf Hf O O O Nd O O O Ba Nd Ba O Nd Nd O Ba Ba O O O", "tags": "111110100100100011010101010011010011110010011010100100100001111001011011112111211211121112121122212211112122121221111112222221212122112222122222111111111111111111", "positions_angstrom": [[9.243, 3.119, 12.564], [8.453, 8.46, 10.253], [6.383, 6.246, 13.464], [0.462, 8.555, 11.579], [6.743, 8.77, 12.316], [1.683, 9.349, 6.03], [9.06, 7.078, 9.63], [3.358, 4.165, 8.626], [4.925, 0.256, 5.788], [9.418, 6.301, 11.025], [9.61, 0.079, 6.215], [5.833, 0.377, 8.255], [4.9, 2.265, 10.973], [0.012, 7.313, 8.907], [5.95, 8.423, 5.458], [5.747, 9.278, 8.525], [7.65, 1.849, 9.999], [2.338, 4.389, 13.278], [7.364, 8.308, 6.303], [7.828, 9.491, 11.352], [2.105, 6.207, 7.874], [0.137, 3.772, 12.102], [8.967, 1.576, 6.037], [9.504, 1.84, 13.581], [4.511, 8.769, 7.579], [6.236, 6.412, 10.38], [7.072, 8.589, 7.886], [4.584, 9.181, 5.985], [8.477, 2.661, 11.175], [2.691, 9.904, 12.049], [1.116, 0.447, 8.335], [5.189, 1.18, 12.088], [8.209, 4.13, 6.727], [3.106, 8.949, 5.307], [9.209, 7.538, 13.307], [0.454, 7.357, 15.274], [7.537, 0.29, 10.406], [5.337, 8.81, 9.988], [8.014, 2.541, 6.959], [8.266, 6.064, 8.627], [10.227, 7.214, 12.113], [0.682, 6.831, 7.502], [0.907, 7.991, 6.424], [0.449, 0.734, 11.686], [4.928, 7.303, 10.505], [1.533, 2.036, 8.32], [10.082, 0.408, 13.009], [8.243, 2.182, 8.531], [1.765, 5.034, 10.485], [2.145, 10.183, 7.342], [6.48, 2.259, 6.551], [1.353, 9.915, 11.235], [10.131, 0.107, 7.772], [10.202, 5.732, 6.846], [8.261, 4.088, 13.363], [7.892, 6.78, 6.133], [8.597, 5.654, 7.077], [3.987, 2.076, 7.36], [8.492, 9.428, 5.895], [0.928, 6.286, 12.661], [1.405, 4.823, 12.07], [3.681, 6.633, 9.748], [6.218, 2.605, 10.016], [5.31, 1.259, 6.992], [0.48, 10.253, 5.336], [3.606, 1.954, 9.979], [3.064, 2.584, 8.558], [1.387, 10.115, 9.662], [4.508, 7.449, 12.084], [2.675, 5.5, 9.193], [5.771, 7.699, 13.138], [9.454, 7.832, 14.894], [2.926, 3.411, 20.774], [-0.781, 4.489, 16.806], [1.032, 10.04, 22.83], [4.792, 2.361, 15.459], [6.454, 10.132, 19.267], [2.677, 4.513, 16.933], [8.03, 10.04, 22.829], [3.261, 2.476, 16.605], [1.219, 7.309, 20.476], [2.782, 9.714, 24.643], [3.047, 8.201, 19.891], [7.999, 1.058, 19.012], [-0.691, 1.253, 21.026], [1.027, 2.067, 22.629], [8.417, 8.41, 17.334], [1.105, 6.263, 18.755], [2.733, 5.973, 20.997], [4.531, 4.788, 22.829], [8.334, 8.989, 19.604], [8.032, 4.792, 22.832], [4.561, 6.962, 20.426], [8.774, 10.102, 12.54], [2.78, 2.021, 24.583], [-0.72, 7.273, 24.594], [2.782, 11.153, 23.112], [-0.716, 6.376, 20.876], [6.281, 7.272, 24.588], [1.032, 4.792, 22.828], [6.007, 8.336, 20.042], [6.05, 3.252, 20.233], [2.698, 0.849, 20.891], [4.488, 2.103, 20.392], [-0.716, 4.462, 24.642], [6.361, 6.027, 21.034], [4.531, 8.567, 24.219], [-0.72, 11.155, 23.114], [2.768, 4.68, 19.032], [6.28, 4.462, 24.644], [8.751, 3.904, 19.812], [-0.72, 9.715, 24.642], [8.029, 2.068, 22.632], [0.856, 3.8, 19.311], [-0.647, 5.07, 18.687], [3.64, 2.774, 18.556], [1.545, 2.622, 15.456], [7.778, 2.414, 20.534], [7.881, 7.163, 20.459], [8.03, 8.568, 24.22], [8.032, 7.319, 22.635], [2.782, 7.272, 24.591], [4.53, 3.316, 24.218], [4.528, 2.067, 22.633], [-0.72, 2.022, 24.585], [1.216, 2.286, 20.548], [6.279, 9.713, 24.643], [0.62, 9.162, 20.159], [4.529, 7.315, 22.635], [8.876, 9.288, 15.376], [8.031, 3.316, 24.218], [1.03, 8.569, 24.223], [-0.489, 9.607, 17.624], [4.41, 5.793, 18.895], [-0.719, 5.907, 23.12], [4.532, 10.038, 22.827], [2.782, 5.905, 23.118], [6.282, 2.021, 24.59], [-0.721, 10.433, 19.473], [6.282, 5.904, 23.117], [1.03, 7.319, 22.638], [1.031, 3.317, 24.215], [6.282, 11.155, 23.116], [2.781, 4.463, 24.643], [0.597, 10.311, 14.09], [8.42, 6.961, 15.839], [6.625, 4.73, 11.7], [8.378, 6.624, 18.531], [6.293, 0.774, 21.025], [0.798, 1.161, 18.806], [7.094, 4.816, 15.635], [2.609, 10.119, 18.865], [6.456, 0.088, 14.756], [5.179, 8.486, 14.401], [1.045, 4.908, 15.465], [0.376, 0.769, 16.192], [4.65, 3.697, 11.694], [2.599, 8.296, 13.929], [2.94, 1.874, 13.218], [2.554, 0.472, 16.644], [6.788, 9.472, 17.336], [4.714, 10.994, 18.976]]}, "notes_on_the_results": {"known_limit": "Where our DFT code holds a lanthanide's 4f shell in the core, it uses pslibrary's PAW files with an added f projector. That projector was set by agreement with VASP, so a repeat in VASP isn't wholly independent. "}, "run_times": ["melt and quench of 2 cells with the learned potential PET-MAD, 64 runs (162 atoms): 2,136 to 4,537 s each on 4 vCPUs (AMD EPYC, Intel Xeon).", "r²SCAN relaxation in our DFT code, 128 runs (162 atoms): 134 to 1,223 s each on 16 vCPUs (AMD EPYC, Intel Xeon).", "HSE06 single point in our DFT code, 4 runs (162 atoms): 414 to 756 s each on 16 vCPUs (AMD EPYC, Intel Xeon)."]}